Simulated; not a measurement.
{"formula": "Ca2IrGa", "space_group": "R3m", "property": "relaxed structure and formation energy", "method": {"name": "r²SCAN+rVV10", "program": "our DFT code", "known_error": "On layered crystals in our tests, it missed measured formation enthalpies by 0.08 eV per atom and volumes by 1.9% on average. Its competing phases and elements may have used any of our builds. Put on one zero, their energies agreed within 0.13 meV per atom in nine of ten, but about one magnetic run in fifty ended in another state."}, "notes": ["A learned potential took the relaxation's first steps, and DFT finished it. No distortion of lower symmetry was looked for, except any that an order of spins or orbitals brings, so the crystal may be unstable against one.", "The values with spin–orbit coupling rest on a further run, with no atom moved. All the others leave it out. In our tests on six compounds, our DFT code and VASP differed by 0.01 eV per atom on average in the coupling's effect on the formation energy.", "The hull is built from a list of measured and predicted phases of these elements, in the same method. Most of those were relaxed by a learned potential and then loosely by DFT, which in a few left the potential's cell as it was.", "In our tests the cohesive energies of 22 transition metals missed by 0.4 eV per atom on average, and a compound carries its elements' errors in proportion.", "The states at the Fermi level are averaged over about 0.1 eV.", "A label such as Ca1 counts that element's sites, in the structure's order.", "The formation energy is relative to fcc Ca, fcc Ir and α-Ga.", "Our list of phases has no other structure of this formula, so none was compared."], "structure": {"cell": {"a": 4.24, "c": 21.619}, "sites": [["Ca", "3a", 0, 0, 0], ["Ca", "3a", 0, 0, 0.173], ["Ir", "3a", 0, 0, 0.4195], ["Ga", "3a", 0, 0, 0.7533]], "relaxed_in": "r²SCAN+rVV10", "before_relaxation": {"source": "a calculated one from the Alexandria database", "space_group": "R3m", "cell": {"a": 4.308, "c": 21.431}, "sites": [["Ca", "3a", 0, 0, 0], ["Ca", "3a", 0, 0, 0.1723], ["Ir", "3a", 0, 0, 0.419], ["Ga", "3a", 0, 0, 0.753]]}}, "values": {"formation_energy_eV_per_atom": -0.486, "energy_above_hull_meV_per_atom": 64, "cohesive_energy_eV_per_atom": 4.25, "band_gap_eV": 0.0, "states_at_fermi_level_per_eV_per_atom": 0.65, "unenhanced_sommerfeld_coefficient_mJ_per_K2_per_mol_of_atoms": 1.53, "density_g_per_cm3": 5.06, "volume_Å3_per_atom": 28.05, "magnetic_order": "none", "formation_energy_with_spin_orbit_eV_per_atom": -0.474, "band_gap_with_spin_orbit_eV": 0.0, "states_at_fermi_level_with_spin_orbit_per_eV_per_atom": 0.58, "dimensions_of_bonding": 2, "is_polar": true, "nearest_neighbours_Å": {"Ir–Ga": 2.45, "Ca–Ga": 3.08, "Ca–Ir": 3.08}, "neighbours": {"Ca1": "3 Ir at 3.08 Å and 3 Ga at 3.08 Å", "Ca2": "3 Ga at 3.08 Å and 3 Ir at 3.09 Å", "Ir": "3 Ga at 2.45 Å and 6 Ca (3 at 3.08 and 3 at 3.09 Å)", "Ga": "3 Ir at 2.45 Å and 6 Ca at 3.08 Å"}, "shortest_distances_of_other_pairs_Å": {"Ca–Ca": 3.74}, "lowest_mixture_of_other_formulas": [{"formula": "Ca3Ir2Ga2", "space_group": "Pbcm", "share_of_atoms": 0.767, "formation_energy_eV_per_atom": -0.618, "structure_is_from": "Alexandria"}, {"formula": "Ca3Ir", "space_group": "Pnma", "share_of_atoms": 0.124, "formation_energy_eV_per_atom": -0.29, "structure_is_from": "Alexandria"}, {"formula": "Ca28Ga11", "space_group": "Imm2", "share_of_atoms": 0.11, "formation_energy_eV_per_atom": -0.363, "structure_is_from": "the Materials Project"}], "energy_above_that_mixture_meV_per_atom": 64}, "notes_on_the_results": {"notes": ["The strongest bonds, judged by their lengths, form layers, and the shortest contact between those is Ca–Ca at 4.24 Å.", "No moments survive from a start with parallel spins. The first, coarse run had moments, which died in the relaxation."]}, "run_times": {"relaxation_and_ground_state": ["The learned potential PET-MAD, first guess at the structure, which DFT may not use (4 atoms): 9 s on 4 vCPUs (Intel Xeon).", "Our DFT code, r²SCAN+rVV10 single point, 3 runs (4 atoms): from 7 s (338 k-points, light settings) to 14 s (338 k-points, spin-polarised, light settings) on 4 vCPUs (AMD EPYC), summing to 33 s.", "Our DFT code, r²SCAN+rVV10 relaxation, 2 runs (4 atoms, 5 steps): 14 s (2,048 k-points) and 15 s (392 k-points, spin-polarised) on 16 vCPUs (AMD EPYC).", "Our DFT code, r²SCAN+rVV10 single point with band energies (4 atoms, 500 k-points, bands at 213 k-points): 18 s on 4 vCPUs (AMD EPYC).", "Our DFT code, r²SCAN+rVV10 single point with density of states (4 atoms, 1,372 k-points): 21 s on 4 vCPUs (AMD EPYC).", "Our DFT code, r²SCAN+rVV10+SOC single point with density of states (4 atoms, 1,372 k-points): 20 s on 16 vCPUs (AMD EPYC).", "Together these used 18 vCPU-minutes."]}}